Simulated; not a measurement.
{"formula": "KBr", "space_group": "Fm-3m", "property": "relaxed structure and ground state", "method": {"name": "BLYP", "program": "dft", "in_general": "The crystal is relaxed with density functional theory in a plane-wave PAW code, using BLYP, a GGA functional, with spin. DFT starts from a learned potential's guess (PET-MAD or PET-OMat) where that lies near the starting structure, and from the starting structure too where the guess goes far. A few collinear magnetic orders are tried wherever a moment survives, and the relaxation keeps the starting symmetry unless such an order lowers it. All this is at 0 K, for perfectly ordered crystals, without zero-point energy, spin–orbit coupling, a Hubbard U or long-range dispersion forces."}, "values": {"volume_Å3_per_atom": 39.58, "density_g_per_cm3": 2.5, "formation_energy_eV_per_atom": -1.867, "band_gap_eV": 4.18, "least_direct_gap_eV": 4.18, "magnetic_order": "none"}, "structure": {"cell": {"a": 6.816}, "sites": [["K", "4a", 0, 0, 0], ["Br", "4b", 0.5, 0.5, 0.5]], "relaxed_in": "BLYP", "starting_structure": "a measured one from the Crystallography Open Database", "before_relaxation": {"space_group": "Fm-3m", "cell": {"a": 6.585}, "sites": [["K", "4a", 0, 0, 0], ["Br", "4b", 0.5, 0.5, 0.5]]}}, "measured": ["Measured at an unlisted temperature: a = 6.600 Å (Wyckoff, Crystal Structures, volume 1, 1963; COD 9008650). The relaxed volume is 10.1% larger.", "The calculation began from the structure of COD 9009734 (the Crystallography Open Database).", "That cell is probably in kX units, and so 0.2% too short, which makes its volume 0.6% too small."], "notes_on_the_results": {"notes": ["Relaxed KBr: space group Fm-3m, 2 atoms in the primitive cell, 39.58 Å³ per atom, 2.50 g/cm³", "Neighbours: K has 6 Br at 3.41 Å [KBr₆ octahedron]. Br has 6 K at 3.41 Å.", "Formation energy: −1.867 eV per atom, from bcc K (space group Im-3m) and solid Br₂ (space group Cmce).", "Magnetism: no moments survive from a start with parallel spins.", "Band gap (BLYP): 4.18 eV, direct, at Γ."]}, "run_times": {"this_calculation": ["BLYP single point (2 atoms, 5×5×5 k-mesh, spin-polarised): 1 s on 4 vCPUs (Intel Xeon).", "BLYP relaxation, 2 runs (2 atoms): 2 s (5×5×5 k-mesh, 6 steps) and 2 s (8×8×8 k-mesh, 2 steps) on 4 vCPUs (Intel Xeon).", "BLYP single point with band energies, 2 runs (2 atoms, 5×5×5 k-mesh): 1 s (bands at 47 k-points) and 1 s (bands at 2 k-points) on 4 vCPUs (Intel Xeon).", "Together these used 28 vCPU-seconds."]}}